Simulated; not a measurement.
{"formula": "Mg2AsN3", "space_group": "Cmc2_1", "property": "point defect", "of": {"defect": "O on N's site", "site": ["N", "8b", 0.1494, 0.1884, 0.4138]}, "method": {"name": "r²SCAN supercell at one k-point, searched from several starting structures in PBEsol, relaxed in VASP, given its energies by single points in our DFT code, corrected for its size, and set against HSE06's band edges", "program": "VASP 6.6.1 for the supercells' structures, with our DFT code for their energies, our DFT code for the band edges and the permittivity, and pydefect 0.10.1 for the correction", "known_error": "Twenty donors' levels were 0.15 eV from measured ones on average, but the seven deeper than 0.1 eV were 0.4 off and the worst 1.4; formation energies were 0.5 eV off for Schottky and Frenkel pairs, nearly all in halides, and a like calculation of neutral oxygen vacancies was 0.8 eV off. All those tests but the oxygen vacancies' had VASP's energies for the supercells, and not our DFT code's. The cells weren't relaxed again in our DFT code, which would usually change the energies only slightly. A capture's relaxation and emission peak are more sensitive to that."}, "notes": ["The remaining notes are on the crystal's structure and ground state.", "The gap in r²SCAN is typically 20 to 30% too narrow, by our tests."], "caution": "Some of these results are doubtful; see the notes after them.", "structure": {"cell": {"a": 9.93, "b": 5.745, "c": 5.036}, "sites": [["Mg", "8b", 0.1661, 0.163, 0], ["As", "4a", 0, 0.3334, 0.5005], ["N", "4a", 0, 0.3675, 0.8674], ["N", "8b", 0.1494, 0.1884, 0.4138]], "relaxed_in": "r²SCAN", "starting_structure": "a calculated one, made by putting other elements into a structure from the Materials Project or the Crystallography Open Database and relaxing it with the learned potential PET-OMat"}, "values": {"host_band_gap_eV": 4.1, "stable_charges": [1, -1], "transition_levels": [{"charges": "+1/-1", "above_valence_band_eV": 3.09, "below_conduction_band_eV": 1.02}], "formation_energy_with_fermi_level_at_valence_band_top_eV": {"+1": -0.57, "0": 2.68, "-1": 5.6}, "formation_energy_with_fermi_level_in_mid_gap_eV": 1.48, "growth_for_these_energies": {"chemical_potentials_from_elements_at_0_K_eV": {"O": -4.61, "N": -0.41}, "in_equilibrium_with": ["solid MgAs₄ from the Materials Project", "solid MgO from the Materials Project", "solid Mg₃AsN from the Materials Project"]}, "capture_of_a_carrier": {"charge_before": -1, "captures": "hole", "zero_phonon_line_eV": 2.92, "relaxation_energy_eV": 1.04, "mean_phonon_energy_meV": 56, "huang_rhys_factor": 18.5, "classical_barrier_to_nonradiative_capture_eV": 0.86, "emission_peak_if_radiative_eV": 1.89, "emission_width_at_300_K_eV": 0.64}}, "ground_state": {"method": "r²SCAN", "program": "our DFT code", "energy_above_hull_meV_per_atom": 0, "magnetic_order": "none"}, "notes_on_the_results": {"notes": ["Charges from +1 to −1 were calculated, in a supercell of 72 atoms whose images lie 9.9 Å apart. There, at one mean-value k-point, away from Γ, VASP relaxed 13 defect structures with PBEsol, and then, with r²SCAN, the best at each charge that the defect held. A relaxation stops, often at its first step in the second functional, once it is predicted to gain under 4 meV more in the first or 8 meV in the second, and that gain is counted. One that runs out of steps may have up to 50 meV left. The size correction (after Kumagai and Oba) uses a static permittivity of 7.6 to 10.5 by axis. Of two sites it is on the one that is lowest at a charge of +1, by 0.82 eV in PBEsol. Its other charges were started only there, and on another site its levels may differ.", "Aligned by the mean electrostatic potential, HSE06's valence-band top lies 0.63 eV below r²SCAN's, and its conduction-band bottom 0.19 eV above r²SCAN's, whose gap is 3.28 eV with the supercell's settings. Unless it is said below, a deep level stays put while those edges move, so its depth changes by that edge's shift.", "The formation energies and levels are from single points in our DFT code with r²SCAN, at the same k-point, on the structures that VASP relaxed: the perfect cell's and the defect's at charges of +1, 0 and −1. The elements' energies are our DFT code's too, as the chemical potentials are. The structures, the spins, the orbitals that decide which states count and the relaxation that follows a capture are VASP's. So are r²SCAN's own gap and band edges above.", "The level (+1/−1) takes more than one electron at once (negative U), and there the charge 0 lies 0.16 eV higher.", "At a charge of +1, it has 1 As at 1.82 Å and 3 Mg at 2.12 Å, where N had 1 As at 1.76 Å and 3 Mg at 2.07 to 2.10 Å. At a charge of −1, it has 3 Mg at 1.88 Å, where N had 1 As at 1.76 Å and 3 Mg at 2.07 to 2.10 Å (of which 1 As is now 2.65 Å away), and lies 0.9 Å off the site.", "By these energies the crystal can't form from N₂ at 1000 K and 1 bar (−1.03 eV for N), so the growth that needs the least of that gas is taken, whether or not it is the best.", "At a charge of −1 the defect can capture a hole from the valence-band top, which frees 2.92 eV. The atoms then move, by 2.5 amu^½ Å in mass-weighted distance, and give 1.04 eV to phonons, so the emission peaks at 1.89 eV. Of that relaxation, 0.22 eV is the correction for the cell's size, mostly for the ions' polarisation beyond it. The motion and its forces are only those within the cell. By the forces that set off that motion, the phonons' mean energy is 56 meV, and so the Huang–Rhys factor is 18. That makes the band 0.57 eV wide at half its height in the cold, and 0.64 eV at 300 K. The two states' parabolas cross 0.86 eV up, which is the classical barrier to capture without light. Any error in HSE06's gap passes into these energies. This capture is at the level (0/−1), 2.92 eV above the valence-band top and 1.18 eV below the conduction-band bottom. That isn't among the levels above, since the state at a charge of 0 misses being stable by 0.16 eV where it comes nearest. In that state, with one unpaired electron and 72% of the atoms' spin on one As, one O and one N, it has 3 Mg at 1.95 to 1.98 Å and 1 As at 2.23 Å, where N had 1 As at 1.76 Å and 3 Mg at 2.07 to 2.10 Å, and lies 0.4 Å off the site. Stiff modes rule the phonons' mean energy, so the Huang–Rhys factor is a lower bound. In our tests in GaN, this method's emission peaks were 0.15 to 0.9 eV too low.", "With the Fermi level less than 0.57 eV above the valence-band top its energy is below zero, so it would form until it had pushed the Fermi level back.", "Only the nearest neighbours are listed, so longer bonds may be left out. HSE06 often makes so wide a gap too narrow, by a few tenths of an eV or, in the widest, by over 2 eV, so levels may lie further from one edge or both than is given, and one just inside the true gap may be missed. The edges' error also passes into the formation energies of charged states, and of those with a shallow or localised carrier."]}, "run_times": {"this_property": ["Our DFT code, r²SCAN single point (12 atoms, 72 k-points): 6 s on 4 vCPUs (Intel Xeon 6975P-C).", "Our DFT code, HSE06 single point with band energies (12 atoms, 36 k-points, bands at 3 k-points): 38 s on 16 vCPUs (Intel Xeon).", "Our DFT code, r²SCAN single point with band energies (12 atoms, 126 k-points, bands at 4 k-points): 8 s on 4 vCPUs (AMD EPYC 9R14).", "Our DFT code, r²SCAN DFPT Γ-point phonons, permittivity and Born charges with their ground state (12 atoms, 72 k-points, further k-points of its own for the field's response): 28 s on 16 vCPUs (AMD EPYC).", "pydefect, finite-size charge corrections, 13 runs: 2 s each on 4 vCPUs (Intel Xeon), summing to 26 s.", "Our DFT code, r²SCAN single point, 4 runs (72 atoms, 1 k-point): from 18 s (charged cell) to 34 s (spin-polarised) on 4 vCPUs (Intel Xeon), summing to 1.9 min.", "Its runs, timed or not, include those on the perfect crystal, and any on an element, but not those behind its hull of competing phases."]}}